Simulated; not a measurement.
{"subject": "Diffusion of H along the Σ7 (321)[-111] symmetric tilt boundary of Au (fcc)", "series": ["Solutes and the host's own atoms diffusing along the Σ7 (321)[-111] symmetric tilt boundary of Au (fcc), in which the moving element changes", "Diffusion of H along grain boundaries of Au (fcc), in which the boundary changes", "Diffusion of H along the Σ7 (321)[-111] symmetric tilt boundary of metals, in which the host changes"], "method": "Plane-wave PAW r²SCAN, at a cutoff of 510 eV, with no spin–orbit coupling, zero-point energy, tunnelling or entropy. The periodic cell has 132 sites and one defect, 9.2 Å from its images. Its size is fixed, as are the atoms at its second boundary, 12.4 Å away. The perfect crystal's cell has 108 sites, and meshes that are about as dense. A learned potential proposed the defect's forms and the hops between them, some of several atoms at once, within about 4.5 Å of the boundary. An optimiser of ours then relaxed on r²SCAN's forces the forms that might be lowest, and the forms and saddles of the lowest routes, aiming at 0.03 eV/Å, on 4 k-points and with a Gaussian smearing of 0.25 eV. Those runs had no spin. Hops in which atoms pass from site to site in a ring round the cell were left out. Each relaxed hop was traced from end to end, in steps that move no atom by more than about 0.7 Å, so a short one may have no points but its ends and its top. No frequencies were calculated. Each energy is a single point on 24 k-points, with a search for lower electronic states, extrapolated from a smearing of 0.15 eV. There the program solves a few k-points and interpolates to the rest, and the search's trials take a coarser mesh. The other methods are such single points on r²SCAN's deciding structures, on 24 k-points, scaled to their own volume of Au: PBEsol (480 eV, lengths × 0.9893) and RPBE (480 eV, lengths × 1.0183). Lengths, charges and moments are r²SCAN's. A route is a chain of hops that carries H on without end, at least partly along the named direction, and its migration barrier is its highest point over that defect's lowest form. Each activation energy counts from the lowest state in its own cell, so where the boundary binds the mover it can have a higher one than the crystal and still carry more. An activation energy adds the cost of forming that defect from the lowest state of H in the same cell, with the host's atoms taken from or given to the perfect crystal. H was made to travel only as an interstitial.", "known_errors": "In random cases without a gap, a second search, twice as hard and on another potential, changed the easiest direction's value by 0.03 eV on average (2% of the mean value), and by over 0.1 eV in 4 of 32, and the other direction's by 0.02 eV on average (1% of the mean value), and by over 0.1 eV in 3 of 32. In tests, mostly of metals' grain boundaries, a new search in a cell of about twice the area changed the easiest direction's value by 0.15 eV on average (8% of the mean value), and by over 0.1 eV in 7 of 12, and the other direction's by 0.13 eV on average (6% of the mean value), and by over 0.1 eV in 3 of 11. One ordered boundary or interface at 0 K isn't a real one, which is more disordered and has many routes.", "lab_check": "This sort missed its lab check, of activation energies in metals. Differences between guests in one metal were off by 0.41 eV, or 148% of their measured size. Differences between metals' self-diffusion were off by 0.50 eV, or 54% of their measured size. Most guests' measurements are of the triple product, which includes segregation, and were compared with the route's top over the guest in the perfect crystal. The median of three of our higher-energy boundaries stood for a polycrystal. Each was taken in its easiest direction, though a real polycrystal needs the harder ones too.", "clean_boundary": {"method": "r²SCAN", "crystal": "fcc", "sigma": 7, "disorientation_deg": 38.21, "energy_J_m2": 0.347, "excess_volume_A": 0.29, "work_of_separation_J_m2": 1.75, "roomiest_hole_radius_A": 2.3, "roomiest_hole_radius_in_the_bulk_A": 2.06, "repeat_in_coincidence_cells": 1, "found_by": "A search of 2,826 trials on interatomic potentials, ranked by the learned PET-MAD, varied the grains' slide, the boundary's number of atoms and its repeat, at the crystal's composition. r²SCAN relaxed the lowest candidates, and this is the lowest of those that ended soundly, or the simplest that ties with it."}, "in_the_perfect_crystal": [{"defect": "H on a site", "searched": {"PET-MAD": {"starts": 5, "forms": 1}, "r²SCAN": {"forms": 1}}, "forms": [{"form": "A", "H": {"neighbours_A": {"Au": [1.84, 1.84, 1.85]}, "next_atom_beyond_those_A": 3.34, "Voronoi_volume_A3": 14.7, "from_the_nearest_Au_site_A": 1.7, "Bader_charge_e": -0.03}, "over_the_lowest_form_eV": {"r²SCAN": 0.0}}], "lowest_form_over_the_lowest_state_of_H_here_eV": {"r²SCAN": 0.11, "PBEsol": 0.26, "RPBE": 0.02}}, {"defect": "H as an interstitial", "searched": {"PET-MAD": {"starts": 27, "forms": 3, "paths": 61}, "r²SCAN": {"forms": 1, "paths": 2, "further_tops_looked_at": 6}}, "forms": [{"form": "A", "H": {"neighbours_A": {"Au": [1.89, 1.9, 1.9, 1.9]}, "next_atom_beyond_those_A": 3.42, "Voronoi_volume_A3": 10.7, "Bader_charge_e": -0.04}, "over_the_lowest_form_eV": {"r²SCAN": 0.0}}], "lowest_form_over_the_lowest_state_of_H_here_eV": {"r²SCAN": 0.0, "PBEsol": 0.0, "RPBE": 0.0}, "main_hops": [{"hop": 1, "between_forms": ["A", "A"], "atoms_that_move_A": [["H", 2.06]], "H_at_the_top": {"neighbours_A": {"Au": [1.79, 1.8]}, "next_atom_beyond_those_A": 2.19, "Voronoi_volume_A3": 9.8, "Bader_charge_e": -0.01}, "top_over_its_two_ends_eV": {"r²SCAN": [0.17, 0.17]}, "top_over_the_lowest_form_eV": {"r²SCAN": 0.17}}], "lowest_route_in_any_direction": {"hops_in_a_repeat": 2, "repeat_A": 2.91, "highest_hop": 1, "migration_barrier_eV": {"r²SCAN": 0.17, "PBEsol": 0.12, "RPBE": 0.14}}}], "at_the_boundary": [{"defect": "H on a site", "searched": {"PET-MAD": {"starts": 24, "forms": 9}, "r²SCAN": {"forms": 2}}, "forms": [{"form": "A", "H": {"height_A": 0.15, "neighbours_A": {"Au": [1.72, 1.73]}, "next_atom_beyond_those_A": 2.86, "Voronoi_volume_A3": 15.7, "from_the_nearest_Au_site_A": 1.6, "Bader_charge_e": -0.01}, "host_atoms_well_off_their_sites": 1, "over_the_lowest_form_eV": {"r²SCAN": 0.0}}], "lowest_form_over_the_lowest_state_of_H_here_eV": {"r²SCAN": 0.2, "PBEsol": 0.25, "RPBE": 0.13}}, {"defect": "H as an interstitial", "searched": {"PET-MAD": {"starts": 80, "forms": 38, "paths": 502}, "r²SCAN": {"forms": 7, "paths": 5, "further_tops_looked_at": 86}}, "forms": [{"form": "A", "H": {"height_A": 0.0, "neighbours_A": {"Au": [1.79, 1.82, 1.87]}, "next_atom_beyond_those_A": 3.31, "Voronoi_volume_A3": 13.7, "Bader_charge_e": -0.02}, "over_the_lowest_form_eV": {"r²SCAN": 0.0}}, {"form": "B", "H": {"height_A": 1.57, "neighbours_A": {"Au": [1.81, 1.83, 1.84]}, "next_atom_beyond_those_A": 2.64, "Voronoi_volume_A3": 12.3, "Bader_charge_e": -0.02}, "over_the_lowest_form_eV": {"r²SCAN": 0.13}}, {"form": "C", "H": {"height_A": 0.58, "neighbours_A": {"Au": [1.76, 1.81]}, "next_atom_beyond_those_A": 2.27, "Voronoi_volume_A3": 12.0, "Bader_charge_e": 0.0}, "over_the_lowest_form_eV": {"r²SCAN": 0.18}}], "lowest_form_over_the_lowest_state_of_H_here_eV": {"r²SCAN": 0.0, "PBEsol": 0.0, "RPBE": 0.0}, "main_hops": [{"hop": 1, "between_forms": ["A", "C"], "atoms_that_move_A": [["H", 1.74]], "H_at_the_top": {"height_A": 0.62, "neighbours_A": {"Au": [1.76, 1.91]}, "next_atom_beyond_those_A": 2.15, "Voronoi_volume_A3": 11.8, "Bader_charge_e": -0.0}, "top_over_its_two_ends_eV": {"r²SCAN": [0.19, 0.0]}, "top_over_the_lowest_form_eV": {"r²SCAN": 0.19}}, {"hop": 2, "between_forms": ["A", "B"], "atoms_that_move_A": [["H", 1.99]], "H_at_the_top": {"height_A": 1.19, "neighbours_A": {"Au": [1.73, 1.79]}, "next_atom_beyond_those_A": 2.41, "Voronoi_volume_A3": 11.9, "Bader_charge_e": 0.01}, "top_over_its_two_ends_eV": {"r²SCAN": [0.22, 0.1]}, "top_over_the_lowest_form_eV": {"r²SCAN": 0.22}}, {"hop": 3, "between_forms": ["B", "C"], "atoms_that_move_A": [["H", 3.85]], "H_at_the_top": {"height_A": 0.64, "neighbours_A": {"Au": [1.72, 1.74]}, "next_atom_beyond_those_A": 2.49, "Voronoi_volume_A3": 12.4, "Bader_charge_e": 0.01}, "top_over_its_two_ends_eV": {"r²SCAN": [0.11, 0.05]}, "top_over_the_lowest_form_eV": {"r²SCAN": 0.24}}], "lowest_route_along_[-111]": {"hops_in_a_repeat": 6, "repeat_A": {"[-111]": 2.38, "[1-45]": 8.91}, "highest_hop": 3, "migration_barrier_eV": {"r²SCAN": 0.24, "PBEsol": 0.22, "RPBE": 0.22}}, "lowest_route_along_[1-45]": {"hops_in_a_repeat": 6, "repeat_A": {"[-111]": 2.38, "[1-45]": 8.91}, "highest_hop": 3, "migration_barrier_eV": {"r²SCAN": 0.24, "PBEsol": 0.22, "RPBE": 0.22}}}], "result": {"in the perfect crystal": {"carried_in_r²SCAN_by": "H as an interstitial", "activation_energy_eV": {"r²SCAN": 0.17, "PBEsol": 0.12, "RPBE": 0.14}}, "along [-111]": {"carried_in_r²SCAN_by": "H as an interstitial", "activation_energy_eV": {"r²SCAN": 0.24, "PBEsol": 0.22, "RPBE": 0.22}}, "along [1-45]": {"carried_in_r²SCAN_by": "H as an interstitial", "activation_energy_eV": {"r²SCAN": 0.24, "PBEsol": 0.22, "RPBE": 0.22}}, "segregation_energy_eV_negative_if_bound": {"r²SCAN": -0.38, "PBEsol": -0.38, "RPBE": -0.35}, "easiest_top_over_the_lowest_state_in_the_perfect_crystal_eV": {"r²SCAN": -0.15, "PBEsol": -0.17, "RPBE": -0.13}, "easiest_direction_less_the_perfect_crystal_eV": {"r²SCAN": 0.06, "PBEsol": 0.09, "RPBE": 0.08}, "agreement": "The methods agree on the sign. In r²SCAN, PBEsol and RPBE the activation energy is higher along the boundary. They span 0.03 eV, or 33% of the largest.", "with_the_segregation_energy_counted": {"about": "That difference plus the segregation energy is the change in the activation energy of the flux of H, while it's dilute and in equilibrium with the perfect crystal. A strongly bound one soon fills its sites, and then gains less.", "easiest_direction_less_the_perfect_crystal_eV": {"r²SCAN": -0.32, "PBEsol": -0.29, "RPBE": -0.27}, "agreement": "The methods agree on the sign. In r²SCAN, PBEsol and RPBE that flux has a lower activation energy along the boundary. They span 0.05 eV, or 16% of the largest."}, "log10_rates": {"about": "The common logarithm of (kT/h) exp(−E/kT), per second, with that activation energy as E. The prefactor is assumed, and entropies and correlation are left out, so it may be off by a few powers of ten.", "at_100_C": {"easiest direction": {"r²SCAN": 9.6, "PBEsol": 9.9, "RPBE": 9.9, "spread": 0.3}, "perfect crystal": {"r²SCAN": 10.6, "PBEsol": 11.3, "RPBE": 11.0, "spread": 0.7}}, "at_400_C": {"easiest direction": {"r²SCAN": 11.4, "PBEsol": 11.5, "RPBE": 11.5, "spread": 0.1}, "perfect crystal": {"r²SCAN": 11.9, "PBEsol": 12.2, "RPBE": 12.1, "spread": 0.3}}}}, "structures": {"of": "H as an interstitial, at the boundary, relaxed in r²SCAN", "cell_A": [[9.5251, -4.4549, 0.0], [2.3813, 8.9099, 0.0], [0.0, 0.0, 24.8377]], "boundary_at_z_A": 12.42, "symbols": "Au Au Au Au Au Au Au Au Au Au Au Au Au Au Au Au Au Au Au Au Au Au Au Au Au Au Au Au Au Au Au Au Au Au Au Au Au Au Au Au Au Au Au Au Au Au Au Au Au Au Au Au Au Au Au Au Au Au Au Au Au Au Au Au Au Au Au Au Au Au Au Au Au Au Au Au Au Au Au Au Au Au Au Au Au Au Au Au Au Au Au Au Au Au Au Au Au Au Au Au Au Au Au Au Au Au Au Au Au Au Au Au Au Au Au Au Au Au Au Au Au Au Au Au Au Au Au Au Au Au Au Au H", "lowest_form_A": [[4.02, 5.6, 0.6], [1.84, 7.3, 1.0], [1.71, 4.18, 1.45], [-1.86, 4.18, 23.39], [0.65, 2.84, 23.84], [0.44, 5.6, 24.24], [11.16, 5.6, 0.6], [8.98, 7.3, 1.0], [8.85, 4.18, 1.45], [5.28, 4.18, 23.39], [7.79, 2.84, 23.84], [7.59, 5.6, 24.24], [8.78, 10.05, 0.6], [6.6, 11.75, 1.0], [6.47, 8.64, 1.45], [2.9, 8.64, 23.39], [5.41, 7.3, 23.84], [5.21, 10.05, 24.24], [-0.6, 5.86, 2.0], [-0.59, 3.07, 2.64], [4.17, 4.63, 3.24], [1.79, 6.18, 3.67], [1.8, 3.33, 4.25], [-0.58, 4.95, 4.82], [-0.6, 2.07, 5.38], [1.78, 8.1, 5.92], [1.79, 5.25, 6.45], [1.8, 2.38, 6.99], [-0.61, 3.97, 7.57], [4.17, 5.56, 8.13], [1.79, 7.14, 8.67], [1.79, 4.28, 9.15], [-0.59, 5.84, 9.76], [-0.59, 3.05, 10.38], [4.25, 4.72, 10.96], [1.74, 6.09, 11.4], [1.94, 3.33, 11.79], [-1.63, 3.3, 13.01], [0.64, 1.76, 13.59], [0.69, 4.73, 13.87], [3.04, 3.09, 14.42], [2.98, 5.87, 15.06], [-1.77, 4.28, 15.67], [0.62, 2.76, 16.2], [0.6, 5.6, 16.69], [2.99, 3.99, 17.25], [2.99, 6.84, 17.83], [0.61, 0.81, 18.39], [0.61, 3.67, 18.92], [0.6, 6.54, 19.44], [3.0, 4.96, 20.01], [-1.78, 3.34, 20.59], [0.6, 1.74, 21.16], [0.6, 4.64, 21.6], [2.98, 3.08, 22.19], [2.98, 5.86, 22.83], [6.54, 5.86, 2.0], [6.55, 3.07, 2.64], [11.31, 4.63, 3.24], [8.93, 6.18, 3.68], [8.94, 3.33, 4.25], [6.56, 4.94, 4.82], [6.54, 2.07, 5.4], [8.93, 8.11, 5.94], [8.93, 5.25, 6.44], [8.93, 2.38, 6.99], [6.54, 3.96, 7.57], [11.31, 5.58, 8.09], [8.93, 7.18, 8.72], [8.92, 4.28, 9.14], [6.54, 5.84, 9.76], [6.55, 3.05, 10.37], [11.34, 4.66, 10.77], [8.88, 6.07, 11.39], [9.06, 3.3, 11.8], [5.56, 3.32, 13.0], [7.71, 1.6, 13.43], [7.83, 4.76, 13.85], [10.12, 3.05, 14.42], [10.12, 5.85, 15.09], [5.38, 4.3, 15.64], [7.76, 2.74, 16.1], [7.74, 5.59, 16.68], [10.11, 3.98, 17.26], [10.13, 6.85, 17.84], [7.75, 0.81, 18.37], [7.74, 3.67, 18.89], [7.74, 6.54, 19.44], [10.14, 4.96, 20.02], [5.37, 3.34, 20.58], [7.74, 1.74, 21.15], [7.74, 4.64, 21.59], [10.13, 3.08, 22.2], [10.12, 5.86, 22.84], [4.16, 10.31, 2.0], [4.17, 7.52, 2.65], [8.93, 9.08, 3.24], [6.55, 10.64, 3.68], [6.56, 7.78, 4.26], [4.19, 9.4, 4.82], [4.17, 6.52, 5.4], [6.55, 12.56, 5.94], [6.55, 9.71, 6.46], [6.56, 6.84, 7.01], [4.16, 8.41, 7.57], [8.93, 10.03, 8.15], [6.55, 11.63, 8.72], [6.55, 8.74, 9.16], [4.17, 10.3, 9.74], [4.2, 7.5, 10.38], [9.02, 9.19, 10.97], [6.5, 10.54, 11.42], [6.73, 7.78, 11.81], [3.16, 7.8, 13.02], [5.29, 6.08, 13.39], [5.48, 9.2, 13.88], [7.76, 7.52, 14.42], [7.76, 10.32, 15.08], [2.98, 8.74, 15.69], [5.38, 7.19, 16.09], [5.36, 10.05, 16.68], [7.73, 8.43, 17.25], [7.76, 11.31, 17.82], [5.37, 5.27, 18.36], [5.36, 8.12, 18.89], [5.36, 10.99, 19.43], [7.76, 9.41, 20.0], [2.99, 7.8, 20.58], [5.36, 6.19, 21.15], [5.37, 9.09, 21.59], [7.74, 7.53, 22.19], [7.74, 10.32, 22.83], [0.04, 0.5, 12.42]], "top_of_the_easiest_route_A": [[4.02, 5.6, 0.6], [1.84, 7.3, 1.0], [1.71, 4.18, 1.45], [-1.86, 4.18, 23.39], [0.65, 2.84, 23.84], [0.44, 5.6, 24.24], [11.16, 5.6, 0.6], [8.98, 7.3, 1.0], [8.85, 4.18, 1.45], [5.28, 4.18, 23.39], [7.79, 2.84, 23.84], [7.59, 5.6, 24.24], [8.78, 10.05, 0.6], [6.6, 11.75, 1.0], [6.47, 8.64, 1.45], [2.9, 8.64, 23.39], [5.41, 7.3, 23.84], [5.21, 10.05, 24.24], [-0.6, 5.85, 2.0], [-0.59, 3.07, 2.65], [4.18, 4.63, 3.24], [1.79, 6.19, 3.68], [1.81, 3.34, 4.24], [-0.56, 4.95, 4.82], [-0.58, 2.08, 5.4], [1.8, 8.12, 5.92], [1.81, 5.27, 6.44], [1.82, 2.41, 6.98], [-0.58, 3.98, 7.58], [4.19, 5.6, 8.14], [1.8, 7.19, 8.68], [1.83, 4.3, 9.15], [-0.56, 5.88, 9.75], [-0.54, 3.1, 10.41], [4.29, 4.75, 10.95], [1.78, 6.06, 11.39], [2.0, 3.32, 11.81], [-1.63, 3.34, 13.02], [0.56, 1.69, 13.47], [0.69, 4.76, 13.84], [2.99, 3.08, 14.44], [2.97, 5.86, 15.08], [-1.78, 4.31, 15.65], [0.6, 2.76, 16.13], [0.59, 5.6, 16.69], [2.97, 3.99, 17.26], [2.98, 6.86, 17.83], [0.6, 0.82, 18.39], [0.6, 3.67, 18.9], [0.59, 6.54, 19.44], [3.0, 4.96, 20.01], [-1.78, 3.35, 20.58], [0.6, 1.74, 21.16], [0.6, 4.64, 21.6], [2.98, 3.08, 22.2], [2.98, 5.86, 22.83], [6.55, 5.86, 2.0], [6.56, 3.07, 2.65], [11.32, 4.64, 3.24], [8.94, 6.19, 3.68], [8.95, 3.34, 4.25], [6.58, 4.95, 4.83], [6.56, 2.08, 5.4], [8.95, 8.12, 5.95], [8.95, 5.27, 6.46], [8.95, 2.4, 6.99], [6.57, 3.98, 7.58], [11.34, 5.6, 8.14], [8.97, 7.2, 8.72], [8.96, 4.3, 9.16], [6.6, 5.87, 9.76], [6.61, 3.09, 10.43], [11.4, 4.79, 10.92], [8.92, 6.08, 11.41], [9.16, 3.33, 11.82], [5.5, 3.36, 13.03], [7.69, 1.66, 13.4], [7.82, 4.75, 13.84], [10.11, 3.07, 14.46], [10.12, 5.87, 15.07], [5.35, 4.31, 15.67], [7.73, 2.75, 16.1], [7.73, 5.59, 16.68], [10.1, 3.99, 17.27], [10.13, 6.86, 17.82], [7.74, 0.82, 18.37], [7.74, 3.67, 18.89], [7.74, 6.54, 19.43], [10.14, 4.96, 20.01], [5.37, 3.34, 20.58], [7.74, 1.74, 21.15], [7.74, 4.64, 21.59], [10.12, 3.08, 22.19], [10.12, 5.86, 22.83], [4.17, 10.31, 2.0], [4.18, 7.53, 2.64], [8.94, 9.09, 3.24], [6.56, 10.65, 3.68], [6.57, 7.79, 4.25], [4.2, 9.41, 4.81], [4.18, 6.54, 5.39], [6.58, 12.58, 5.95], [6.58, 9.73, 6.45], [6.58, 6.85, 7.0], [4.18, 8.45, 7.54], [8.96, 10.06, 8.15], [6.6, 11.65, 8.72], [6.6, 8.76, 9.16], [4.21, 10.35, 9.72], [4.2, 7.51, 10.27], [9.06, 9.21, 10.95], [6.56, 10.54, 11.39], [6.78, 7.79, 11.83], [3.03, 7.82, 13.08], [5.31, 6.12, 13.43], [5.46, 9.2, 13.88], [7.75, 7.52, 14.44], [7.75, 10.32, 15.06], [2.97, 8.78, 15.7], [5.36, 7.21, 16.11], [5.36, 10.05, 16.69], [7.73, 8.44, 17.25], [7.75, 11.31, 17.82], [5.36, 5.28, 18.37], [5.36, 8.12, 18.89], [5.36, 11.0, 19.44], [7.76, 9.41, 20.0], [2.99, 7.8, 20.58], [5.36, 6.19, 21.15], [5.37, 9.09, 21.59], [7.74, 7.53, 22.19], [7.74, 10.32, 22.83], [1.66, -0.56, 11.78]]}, "run_times": ["search for forms and paths on the learned potential PET-MAD, 20 runs (108 to 133 atoms): 2 to 564 s each on 8 vCPUs (AMD EPYC, Intel Xeon).", "search for forms and paths on the learned potential PET-MAD (133 atoms): 2,020 s on 16 vCPUs (AMD EPYC).", "force constants on the learned potential PET-MAD, from which DFT's optimiser starts, 9 runs (132 to 133 atoms): 34 to 102 s each on 8 vCPUs (AMD EPYC, Intel Xeon).", "r²SCAN relaxations of forms, paths and saddles in the DFT code, 18 runs (132 to 133 atoms): 11 to 177 s each on one H100.", "r²SCAN single point, with a search for lower electronic states, in the DFT code, 10 runs (108 to 133 atoms): 38 to 52 s each on one H100.", "PBEsol stresses of the perfect crystal, for its lattice, in the DFT code (1 atoms): 5 s on 16 vCPUs (AMD EPYC).", "PBEsol single point, with a search for lower electronic states, in the DFT code, 7 runs (108 to 133 atoms): 23 to 26 s each on one H100.", "RPBE stresses of the perfect crystal, for its lattice, in the DFT code (1 atoms): 8 s on 16 vCPUs (AMD EPYC).", "RPBE single point, with a search for lower electronic states, in the DFT code, 7 runs (108 to 133 atoms): 17 to 30 s each on one H100.", "r²SCAN relaxations of forms, paths and saddles in the DFT code, 7 runs (108 to 109 atoms): 375 to 3,646 s each on 8 vCPUs (AMD EPYC, AMD EPYC 9755, Intel Xeon).", "r²SCAN single point, with a search for lower electronic states, in the DFT code, 2 runs (109 atoms): 302 to 389 s each on 16 vCPUs (AMD EPYC 9755, Intel Xeon 6975P-C).", "PBEsol single point, with a search for lower electronic states, in the DFT code, 2 runs (109 atoms): 173 to 196 s each on 16 vCPUs (AMD EPYC 9755).", "RPBE single point, with a search for lower electronic states, in the DFT code, 2 runs (109 atoms): 168 to 188 s each on 16 vCPUs (AMD EPYC 9755, Intel Xeon 6975P-C)."]}